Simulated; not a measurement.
{"formula": "Gd(OH)2I", "space_group": "P2_1/m", "property": "electric field gradients and quadrupole couplings", "method": {"name": "r²SCAN+rVV10", "program": "dft", "known_error": "In our tests on 74 crystals, none a known magnet or with a U, 83 quadrupole couplings lay typically 10% from the measured ones, but small ones can be far off, and in four salts with nearly degenerate d orbitals Fe's Mössbauer splittings were mostly 1.6 to 3 times too large."}, "notes": ["The gradients are for atoms at rest. Vzz is the tensor's principal value of largest size. A coupling is the size of eQVzz/h, for the isotope's tabulated quadrupole moment Q (Stone, IAEA, INDC(NDS)-0833, 2021). A site's number counts its element's sites in the structure's order.", "Spin–orbit coupling is left out, which can move the gradients at and beside Gd and I. In our tests it moved some heavy elements' by next to nothing, and Bi's in Bi₂Se₃ by over half.", "The gradient at Gd is less sure than the known error says: in our tests on three metals, Gd's was 0.4 to 1.6 times the measured one.", "The gradients are those of the magnetic state, whose order, uneven filling of the orbitals or slight distortion can give a site a gradient or an asymmetry that the structure's symmetry forbids. Where it makes a site's atoms differ, the largest is given. An NQR line leaves out the hyperfine field of that order, which would split it.", "Our tests had no ²H. Where water or a CH₃, NH₃ or NH₄ group turns, a measured coupling is an average, and can be far smaller.", "The remaining notes are on the crystal's structure and ground state.", "The gap in r²SCAN+rVV10 is typically 20 to 30% too narrow, by our tests.", "With spin–orbit coupling a gap in r²SCAN+rVV10 is usually too narrow, so it needn't be nearer the real one than the gap without.", "r²SCAN+rVV10 can choose the wrong magnetic order, or give one to a crystal that really has none."], "structure": {"cell": {"a": 6.342, "b": 3.86, "c": 7.448, "beta": 109.44}, "sites": [["Gd", "2e", 0.2081, 0.25, 0.3997], ["O", "2e", 0.0555, 0.25, 0.6468], ["O", "2e", 0.6071, 0.25, 0.4314], ["H", "2e", 0.1591, 0.25, 0.7764], ["H", "2e", 0.612, 0.25, 0.3028], ["I", "2e", 0.7198, 0.25, 0.9248]], "relaxed_in": "r²SCAN+rVV10", "starting_structure": "a calculated one, made by putting other elements into a structure from the Materials Project or the Crystallography Open Database and relaxing it with the learned potential PET-OMat"}, "values": {"sites": {"Gd": {"Vzz_1e21_V_per_m2": 16.5, "asymmetry": 0.3, "isotope": "155Gd", "quadrupole_coupling_size_MHz": 508, "highest_NQR_line_MHz": 258}, "O1": {"Vzz_1e21_V_per_m2": 11.2, "asymmetry": 0.02, "isotope": "17O", "quadrupole_coupling_size_MHz": 6.91, "highest_NQR_line_MHz": 2.07}, "O2": {"Vzz_1e21_V_per_m2": 11.8, "asymmetry": 0.0, "isotope": "17O", "quadrupole_coupling_size_MHz": 7.28, "highest_NQR_line_MHz": 2.18}, "H1": {"Vzz_1e21_V_per_m2": 4.14, "asymmetry": 0.0, "isotope": "2H", "quadrupole_coupling_size_MHz": 0.286, "highest_NQR_line_MHz": 0.215}, "H2": {"Vzz_1e21_V_per_m2": 4.19, "asymmetry": 0.0, "isotope": "2H", "quadrupole_coupling_size_MHz": 0.29, "highest_NQR_line_MHz": 0.218}, "I": {"Vzz_1e21_V_per_m2": 16.7, "asymmetry": 0.48, "Vzz_axis": "at 44° to the line to its nearest atom, an H", "isotope": "127I", "quadrupole_coupling_size_MHz": 277, "highest_NQR_line_MHz": 79.9}}}, "ground_state": {"method": "r²SCAN+rVV10", "program": "dft", "energy_above_hull_meV_per_atom": 0, "magnetic_order": "antiferromagnetic"}, "notes_on_the_results": {"notes": ["By Löwdin's projections, I's p orbital along the axis of Vzz holds 1.74 electrons, and the two across it 1.84 each on average. These counts move charge from anions to cations, so they compare only between sites with like neighbours, and to about 0.03 electron. In our tests an imbalance of under 0.2 electron followed the gradient poorly."]}, "run_times": {"this_property": ["r²SCAN+rVV10 single point with electric field gradients (24 atoms, 120 k-points, spin-polarised): 52 s on 16 vCPUs (Intel Xeon).", "r²SCAN+rVV10 single point (24 atoms, 120 k-points, spin-polarised): 96 s on 16 vCPUs (Intel Xeon).", "Together these used 39 vCPU-minutes."]}}